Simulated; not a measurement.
{"formula": "Ca2Rh3IrAs4", "space_group": "P-4m2", "property": "optical response and colour of a metal", "method": {"name": "r²SCAN", "program": "dft", "known_error": "In our tests on 21 metals, its reflectance near 633 nm missed the measured one by 4 percentage points in the median, but by 19 to 28 in copper, TiN and AuAl₂, and in an earlier test by 38 in VN."}, "notes": ["The spectrum is that of independent particles, without local fields or spin–orbit coupling. The free electrons' damping isn't calculated, but taken as 0.1 eV. The transitions between bands are smeared by 0.1 eV, and their lifetimes, which would smooth peaks and dips, are left out.", "A reflectance is a flat surface's at normal incidence, and the colour is that of its mirror reflection in daylight. They and ε are means over polarisations. The film is free-standing and has that mean ε, and the sunlight is AM1.5G. The sphere is far smaller than the wavelength, and a value for a range is a mean over photon energy.", "The lowest plasmon is taken as the first energy at which ε₁ rises through zero with an ε₂ under 2, or under 5 if that zero is sharp. The strongest peak of energy loss can lie far higher. Over 8 eV ε₁ often grazes zero, so the plasmon can be many eV wide, and another zero could have counted. Its energy hasn't been tested against measurement."], "values": {"unscreened_plasma_energy_of_free_electrons_eV": 3.72, "least_unscreened_plasma_energy_over_polarisations_eV": 1.59, "polarisation_of_plasmon_and_onset": "across c", "lowest_plasmon_eV": 18.63, "interband_onset_eV": null, "reflectance_percent": {"450 nm": 42, "550 nm": 48, "633 nm": 58, "650 nm": 59}, "permittivity_at_633_nm": {"ε1": -6.0, "ε2": 14}, "interband_ε2": {"0.5 eV": 61, "0.75 eV": 45, "1 eV": 29, "1.25 eV": 24, "1.5 eV": 22, "2 eV": 13, "3 eV": 7.3, "5 eV": 7.8}, "plasmonic_quality_−ε1/ε2_at_633_nm": 0.43, "colour_CIELAB": {"L*": 76, "a*": 5, "b*": 8, "C*": 9}, "sunlight_absorbed_by_an_opaque_piece_percent": 44, "daylight_through_a_10_nm_film_percent": 37, "width_of_hyperbolic_range_eV": 0.0, "absorption_of_a_small_sphere_in_water_um2_per_um3": {"400 to 700 nm": 24, "700 to 1350 nm": 6.4}, "mean_interband_ε2_from_800_to_2500_nm": 34}, "structure": {"cell": {"a": 4.209, "c": 10.078}, "sites": [["Ca", "2g", 0, 0.5, 0.2563], ["Rh", "1a", 0, 0, 0], ["Rh", "2g", 0, 0.5, 0.6243], ["Ir", "1b", 0.5, 0.5, 0], ["As", "1c", 0.5, 0.5, 0.5], ["As", "1d", 0, 0, 0.5], ["As", "2g", 0, 0.5, 0.8638]], "relaxed_in": "r²SCAN", "starting_structure": "a calculated one from the Alexandria database"}, "ground_state": {"method": "r²SCAN", "program": "dft", "energy_above_hull_meV_per_atom": 62, "magnetic_order": "none"}, "notes_on_the_results": {"notes": ["The free electrons' plasma energy is 3.72 eV (4.4 across c and 1.6 along c). The plasmon is given for light polarised across c, where the crystal conducts best. That polarisation's ε₁ first rises through zero at 2.27 eV, but with an ε₂ of 10 that is too damped to count as a plasmon. The lowest zero that is sharp, or has little loss, is the plasmon at 18.63 eV.", "Up to 8 eV, the mean ε₂ of the transitions between bands has a local peak of 8.2 at 5.9 eV. For light polarised across c, the ε₂ of the transitions between bands is already over 1 at 0.3 eV, the lowest energy that is looked at, so no onset is given. A clear window, in which it stays under 1 just above the plasmon, is looked for only where the plasmon lies under 5 eV.", "At 633 nm, by axis, ε is −3.3 + 14i across c and −11 + 14i along c. Depending on the polarisation, it reflects 53% across c and 68% along c, a contrast of 15 points.", "Between 0.5 and 5 eV, a small sphere of it in water absorbs with its most prominent peak at 3.00 eV, where its cross-section for each volume is 34 μm² per μm³ and ε is −1.3 + 6.4i for the polarisation that absorbs most. By 5 eV that cross-section has risen further, to 45. The sphere's plasmon needs ε₁ near −3.5 and a small ε₂.", "From 2.27 eV to 3.09 eV, ε₁ is negative for one polarisation and positive for another, and that is the widest of several such stretches. But to count as hyperbolic it has to be larger in size than ε₂ in both, and no such range is 0.05 eV wide. Within that stretch it comes nearest at 3.00 eV, where ε is 1.4 + 7.8i across c and −1.3 + 6.4i along c."]}, "run_times": {"this_property": ["r²SCAN single point with independent-particle optics (10 atoms, 300 k-points, 75-point k-mesh for the optics, 159 bands, k·p interpolation between the k-points): 88 s on 4 vCPUs (AMD EPYC)."]}}